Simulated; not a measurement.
{"formula": "SrCrF5", "space_group": "C2/c", "property": "electric field gradients and quadrupole couplings", "method": {"name": "r²SCAN+U (U = 1 eV on Cr)", "program": "dft", "known_error": "In our tests on 74 crystals, none a known magnet or with a U, 83 quadrupole couplings lay typically 10% from the measured ones, but small ones can be far off, and in four salts with nearly degenerate d orbitals Fe's Mössbauer splittings were mostly 1.6 to 3 times too large."}, "notes": ["The gradients are for atoms at rest. Vzz is the tensor's principal value of largest size. A coupling is the size of eQVzz/h, for the isotope's tabulated quadrupole moment Q (Stone, IAEA, INDC(NDS)-0833, 2021). A site's number counts its element's sites in the structure's order.", "The gradients are those of the magnetic state, whose order, uneven filling of the orbitals or slight distortion can give a site a gradient or an asymmetry that the structure's symmetry forbids. Where it makes a site's atoms differ, the largest is given. An NQR line leaves out the hyperfine field of that order, which would split it.", "The remaining notes are on the crystal's structure and ground state.", "In our tests on five chlorides and bromides, the gap in r²SCAN with a U was up to 1.5 eV too narrow. We have tested no fluoride, whose gap may be several eV too narrow.", "r²SCAN+U can choose the wrong magnetic order, or give one to a crystal that really has none."], "caution": "Some of these results are doubtful; see the notes after them.", "structure": {"cell": {"a": 9.304, "b": 6.719, "c": 7.722, "beta": 114.6}, "sites": [["Sr", "4e", 0, 0.4531, 0.25], ["Cr", "4a", 0, 0, 0], ["F", "4e", 0, 0.0628, 0.25], ["F", "8f", 0.0124, 0.282, 0.9723], ["F", "8f", 0.2209, 0.0203, 0.613]], "relaxed_in": "r²SCAN+U (U = 1 eV on Cr)", "starting_structure": "a calculated one from the Alexandria database"}, "values": {"sites": {"Sr": {"Vzz_1e21_V_per_m2": -3.0, "asymmetry": 0.81, "isotope": "87Sr", "quadrupole_coupling_size_MHz": 22.1, "highest_NQR_line_MHz": 3.48}, "Cr": {"Vzz_1e21_V_per_m2": 6.27, "asymmetry": 0.91, "Vzz_axis": "towards a neighbouring F", "isotope": "53Cr", "quadrupole_coupling_size_MHz": 22.8, "highest_NQR_line_MHz": 12.8}, "F1": {"Vzz_1e21_V_per_m2": 12.0, "asymmetry": 0.41}, "F2": {"Vzz_1e21_V_per_m2": 8.1, "asymmetry": 0.41}, "F3": {"Vzz_1e21_V_per_m2": 9.16, "asymmetry": 0.07}}}, "ground_state": {"method": "r²SCAN+U", "program": "dft", "energy_above_hull_meV_per_atom": 25, "magnetic_order": "antiferromagnetic"}, "notes_on_the_results": {"notes": ["By Löwdin's projections, Cr's d orbitals hold 4.03 electrons, and dxy + dx²−y² − (dxz + dyz)/2 − dz² is +0.09, with z along the axis of Vzz. These counts move charge from anions to cations, so they compare only between sites with like neighbours, and to about 0.03 electron. A positive imbalance makes Vzz more positive, but uneven p orbitals, which aren't counted, often outweigh it.", "Where the asymmetry is near 1, Vzz's sign and axis say little.", "The remaining notes are on the crystal's structure and ground state.", "The crystal lies 25 meV per atom above another structure of this formula, one built by analogy with a form of BaCrF₅, in space group P2_12_12_1.", "In rougher runs, whose k-points may differ, another magnetic order has nearly the lowest one's energy, and a gap in r²SCAN+U that is about 0.4 eV narrower."]}, "run_times": {"this_property": ["r²SCAN+U single point with electric field gradients (14 atoms, 196 k-points, spin-polarised): 31 s on 16 vCPUs (AMD EPYC).", "r²SCAN+U single point (14 atoms, 196 k-points, spin-polarised): 42 s on 16 vCPUs (AMD EPYC).", "Together these used 19 vCPU-minutes."]}}